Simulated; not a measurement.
{"material": "A free film of rutile (P4₂/mnm) SnO2 with (110) faces, 8 layers of cations thick, at its crystal's own lattice, bare", "series": ["A free film of a compound in the phase rutile (P4₂/mnm) with (110) faces, 8 layers of cations thick, at its crystal's own lattice, bare. What changes is the compound.", "A free film of rutile (P4₂/mnm) SnO2 with (110) faces, at its crystal's own lattice, bare. What changes is the thickness."], "method": "Plane-wave PAW DFT in VASP 6.6.1, with static nuclei and a 600 eV cutoff, on a neutral periodic film of Sn16O32 with 14 Å of vacuum and a dipole correction. It was cut from the crystal's r²SCAN+rVV10 structure (indexed on a cell of 4.748, 4.748 and 3.201 Å at 90.0°, 90.0° and 90.0°), with a face of 3.201 × 6.715 Å at 90.0°. Energies are on a 4×2 k-mesh that is shifted off Γ. Levels are on a 6×4 one with Γ, which can miss a band's edge, and so are HSE06's energies, as differences from r²SCAN+rVV10's. One-shot HSE06 is HSE06's energy and levels on r²SCAN+rVV10's orbitals, without self-consistency. There is no vibrational energy, substrate or electrode. The learned potential PET-MAD, with an electrostatic term of ours, relaxed 126 arrangements of a face on 1 cut between the layers of cations, with the inside held, and then 10 whole films. With its steps, r²SCAN+rVV10 relaxed 1 structure. No larger cell was searched, and no other phase unless the film fell into it. Every atom was free, with no symmetry. The other functionals' values are single points on that structure and on its crystal's. By our own marks, a film keeps its phase if at most a twentieth of its middle layers' bonds break, as few are new, and as vectors they lie within 0.35 Å of the crystal's on average. A bond that moves by over 1.2 Å counts as broken.", "known_errors": ["r²SCAN+rVV10's bare surface energies, as means over Wulff shapes, against 17 measured on oxides, nearly all by calorimetry on powders: 28% off on average (our mark is 25%), and 7 are too large in size; the changes between them are 79% off (mark 50%), and 37 of 49 go the right way. This missed our marks. The measurements disagree too: monoclinic ZrO2 has 3.45 J/m² by its heat of solution (Radha et al., 2009), and 1.93 by that of adsorbing water (Drazin and Castro, 2015).", "r²SCAN+rVV10's shifts of the outer atoms, against 18 from diffraction on TiO2, Al2O3, MgO and ZnO: 64% off on average (our mark is 40%), and 12 are too large in size; 16 of 18 have the right sign. This missed our marks.", "The crystals' ionisation energies in HSE06, one-shot or self-consistent, against 9 from photoemission on oxides and GaN: 7% off on average (our mark is 10%), and 3 are too large in size; the changes between them are 71% off (mark 50%), and 24 of 27 go the right way. This missed our marks.", "A search with twice the effort, from another seed, found a lower form, by over 0.02 J/m², in 0 of 40 bare films that keep their phase. The largest gain was 0.00 J/m², or 0% of their mean surface energy.", "The records give the forms so found, but a film with no such start may have missed as much.", "In PBEsol, Quantum ESPRESSO's energies for each area differ from VASP's by 1.1% on average, in 82 of our bare films.", "On average over the 16 of our bare SnO2 films that had both, one-shot HSE06 differs from self-consistent HSE06 by 1.1% in the energy for each area, +0.05 eV (+0.6%) in the ionisation energy and +0.01 eV (+0.5%) in the gap."], "thickness_at_the_crystal's_density_nm": 2.69, "r²SCAN+rVV10_phase": "Of the 54 bonds that its middle has as cut, it has broken 0, and it has made 0 new. As vectors they lie 0.02 Å from the crystal's. The coordination there is 6.0. So it keeps its phase.", "energies": {"about": "The film's energy over that of its crystal, for the area of its two faces, so it's their mean.", "surface_energy_J_per_m2": {"r²SCAN+rVV10": 1.542, "r²SCAN": 1.329, "PBEsol": 1.16, "LDA": 1.367, "one-shot HSE06": 1.242, "spread_as_percent_of_the_main_value": 25}, "the_compound's_usual_phase": "rutile (P4₂/mnm)", "the_film's_energy_over_that_phase's_crystal_meV_per_cation": {"r²SCAN+rVV10": 258.6, "r²SCAN": 222.8, "PBEsol": 194.5, "LDA": 229.2, "one-shot HSE06": 208.3}}, "r²SCAN+rVV10_stress": {"about": "The film's stress beyond its crystal's, as the mean of its two faces. It's positive where a face would shrink, and x is along the cell's first axis.", "surface_stress_N_per_m": {"xx": 3.13, "yy": -0.88, "xy": 0.0}}, "levels_eV": {"the_top's_vacuum_over_the_bottom's": {"r²SCAN+rVV10": 0.0, "r²SCAN": 0.0, "PBEsol": 0.0, "LDA": 0.0}, "about_the_edges": "Against the vacuum beside each face. The film's own edges are its last filled and first empty levels, wherever in the film they lie. The crystal's edges are those of the bulk, placed by the mean potential at the middle layers' cations, so they leave out surface states and confinement.", "the_film's_own_edges": {"r²SCAN+rVV10": {"top": {"ionisation_energy": 7.76, "electron_affinity": 6.45}, "bottom": {"ionisation_energy": 7.75, "electron_affinity": 6.44}, "gap": 1.31}, "one-shot HSE06": {"top": {"ionisation_energy": 8.62, "electron_affinity": 6.26}, "bottom": {"ionisation_energy": 8.62, "electron_affinity": 6.26}, "gap": 2.36}}, "the_crystal's_edges": {"r²SCAN+rVV10": {"top": {"ionisation_energy": 8.28, "electron_affinity": 6.51}, "bottom": {"ionisation_energy": 8.28, "electron_affinity": 6.5}, "gap": 1.78}, "one-shot HSE06": {"top": {"ionisation_energy": 9.15, "electron_affinity": 6.29}, "bottom": {"ionisation_energy": 9.15, "electron_affinity": 6.28}, "gap": 2.87}}}, "r²SCAN+rVV10_structure": {"about": "Coordinations are Hoppe's effective ones, with their weighted bond lengths. An anion's charge is Bader's, with its hydrogens'. A face's anions are those down to 1.2 Å under its outer layer of cations.", "space_group_within_0.05_A": "P2/m", "its_cut_leaves_two_like_faces": true, "the_crystal": {"coordination": 6.0, "bond_A": 2.061, "bader_charge_e": 2.61, "anions": ["4 O on 3 cations at 2.06 Å, -1.30 e"]}, "layers_of_cations_from_the_top": {"coordination": [5.3, 6.0, 6.0, 6.0, 6.0, 6.0, 6.0, 5.3], "bond_A": [2.051, 2.061, 2.061, 2.061, 2.061, 2.061, 2.061, 2.051], "bader_charge_e": [2.52, 2.6, 2.6, 2.61, 2.61, 2.6, 2.6, 2.52]}, "spacings_between_them_A": [3.401, 3.356, 3.357, 3.357, 3.357, 3.356, 3.401], "their_changes_from_the_crystal's_percent": [1.3, -0.1, 0.0, 0.0, 0.0, 0.0, 1.3], "each_face's_anions_and_any_foreign_ones_inside": {"top": ["1 O on 2 cations at 1.98 Å, -1.21 e", "2 O on 3 cations at 2.07 Å, -1.26 e"], "bottom": ["1 O on 2 cations at 1.98 Å, -1.21 e", "2 O on 3 cations at 2.07 Å, -1.26 e"]}, "cell_A": [[3.201, 0.0, 0.0], [0.0, 6.715, 0.0], [0.0, 0.0, 40.3]], "fractional_positions": {"O": "0.0001 0.0066 0.8258; 0.5001 0.3209 0.7951; 0.5001 0.6921 0.7950; 0.0000 0.0064 0.7607; 0.9999 0.5057 0.7391; 0.4999 0.8094 0.7085; 0.4999 0.2018 0.7084; 0.9999 0.5056 0.6747; 0.9999 0.0040 0.6585; 0.4998 0.3098 0.6248; 0.4998 0.6977 0.6246; 0.9998 0.0037 0.5934; 0.9998 0.5017 0.5732; 0.4997 0.8073 0.5420; 0.4998 0.1959 0.5417; 0.9997 0.5015 0.5086; 0.9997 0.9991 0.4914; 0.4997 0.3046 0.4583; 0.4997 0.6932 0.4580; 0.9997 0.9988 0.4268; 0.9997 0.4966 0.4066; 0.4998 0.8026 0.3755; 0.4998 0.1904 0.3752; 0.9998 0.4963 0.3415; 0.9998 0.9947 0.3253; 0.4998 0.2986 0.2916; 0.4998 0.6910 0.2915; 0.9998 0.9947 0.2609; 0.9997 0.4941 0.2393; 0.4998 0.8085 0.2050; 0.4998 0.1797 0.2049; 0.9997 0.4940 0.1742", "Sn": "0.5001 0.0065 0.7968; 0.0001 0.5064 0.7884; 0.9999 0.0056 0.7103; 0.4999 0.5056 0.7061; 0.4998 0.0037 0.6261; 0.9998 0.5037 0.6238; 0.9998 0.0016 0.5425; 0.4998 0.5016 0.5408; 0.4997 0.9989 0.4592; 0.9997 0.4989 0.4575; 0.9997 0.9966 0.3762; 0.4998 0.4965 0.3739; 0.4998 0.9947 0.2939; 0.9998 0.4948 0.2897; 0.9998 0.9942 0.2116; 0.4997 0.4941 0.2032"}}, "run_times": ["a crystal's r²SCAN+rVV10 relaxation in VASP, with steps from PET-MAD (6 atoms): 398 s on 16 vCPUs (AMD EPYC).", "a search of the faces with the learned potential PET-MAD, 2 runs (48 atoms): 170 to 528 s each on 16 vCPUs (AMD EPYC, Intel Xeon).", "a film's r²SCAN+rVV10 relaxation in VASP, with steps from PET-MAD, 2 runs (48 atoms): 1,076 to 2,499 s each on 32 vCPUs (Intel Xeon).", "a film's single points in VASP, in r²SCAN+rVV10, r²SCAN, PBEsol and the LDA, with Bader's charges by critic2 (48 atoms): 1,629 s on 32 vCPUs (AMD EPYC).", "a film's one-shot HSE06 single point in VASP, after one in r²SCAN+rVV10 (48 atoms): 4,755 s on 32 vCPUs (AMD EPYC).", "a crystal's single points in VASP, in r²SCAN+rVV10, r²SCAN, PBEsol and the LDA, with Bader's charges by critic2 (6 atoms): 240 s on 8 vCPUs (AMD EPYC).", "a crystal's one-shot HSE06 single point in VASP, after one in r²SCAN+rVV10, 2 runs (6 atoms): 343 to 525 s each on 16 vCPUs (AMD EPYC).", "a crystal's single points in VASP, in r²SCAN+rVV10, r²SCAN, PBEsol and the LDA, with Bader's charges by critic2 (6 atoms): 265 s on 16 vCPUs (Intel Xeon)."]}